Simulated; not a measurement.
{"formula": "Nb4Cr2Si5", "space_group": "Ibam", "property": "vacancy", "of": {"defect": "Nb vacancy", "site": ["Nb", "8j", 0.2446, 0.4357, 0], "charge": 0}, "method": {"name": "r²SCAN supercell, relaxed in a fixed cell", "program": "dft", "known_error": "In 25 pure metals the vacancy's energy was 0.3 eV from the measured one on average and up to 1.1 eV off; no alloy or metallic compound was checked, and of magnetic compounds only two oxides, whose O vacancies were 0.3 and 0.9 eV too high."}, "notes": ["It is in an antiferromagnetic supercell of 88 atoms that repeats every 9.3 Å.", "In the compound the chemical potential of Nb is at most its element's, and wherever it is lower, the vacancy costs less by as much.", "An element's sites are numbered in the order in which the structure lists them.", "The remaining notes are on the crystal's structure and ground state.", "r²SCAN puts the magnetic metals Cr, Fe and Co too low in energy beside many of their compounds, so one that has been made can seem unstable, most of all where that element is among its competing phases.", "r²SCAN can give a metal moments that are too large, or that the real one lacks, and can choose the wrong order."], "values": {"formation_energy_with_its_atom_put_in_its_element_eV": 2.33, "the_same_with_no_atom_moved_eV": 2.86, "element_as": "bcc Nb (space group Im-3m)", "change_of_net_moment_muB": 0.0}, "structure": {"cell": {"a": 7.912, "b": 16.273, "c": 4.953}, "sites": [["Nb", "8j", 0.1152, 0.1423, 0], ["Nb", "8j", 0.2446, 0.4357, 0], ["Cr", "8g", 0, 0.3065, 0.25], ["Si", "4a", 0, 0, 0.25], ["Si", "8j", 0.0808, 0.5678, 0], ["Si", "8j", 0.2075, 0.7817, 0]], "relaxed_in": "r²SCAN", "starting_structure": "a calculated one from the Materials Project"}, "ground_state": {"method": "r²SCAN", "program": "dft", "energy_above_hull_meV_per_atom": 21, "magnetic_order": "antiferromagnetic"}, "notes_on_the_results": {"notes": ["Of the sites that DFT relaxed, the cheapest is Nb2.", "Relaxing moves the nearest atoms: 7 Si by 0.01 to 0.21 Å inwards; 2 Nb by 0.02 Å inwards.", "A learned potential (PET-OMat) gave DFT its first guesses, and found no other low minimum by pushing the atoms around this vacancy. Also relaxed: Nb1, 0.48 eV higher (its largest move is Si's 0.13 Å). That comparison is only on the relaxation's coarser k-points."]}, "run_times": {"this_property": ["The learned potential PET-OMat, relaxations of a supercell with a vacancy (87 atoms, 2 defect positions): 59 s on 16 vCPUs (Intel Xeon).", "r²SCAN relaxation in a fixed cell, 3 runs (18 k-points, spin-polarised): from 5.3 min (88 atoms, 5 steps) to 8.3 min (87 atoms, 6 steps) on 16 vCPUs (Intel Xeon), summing to 20 min.", "r²SCAN single point, 5 runs (spin-polarised): from 34 s (44 atoms, 36 k-points) to 17 min (87 atoms, 108 k-points) on 16 vCPUs (Intel Xeon), summing to 29 min.", "Together these used 13 vCPU-hours.", "Its runs, timed or not, include those on the perfect crystal, but not any shared ones behind its element's energy."]}}